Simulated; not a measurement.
{"formula": "NbRhSn", "space_group": "F-43m", "property": "Bader charges", "method": {"name": "r²SCAN, with Bader's analysis of the density", "program": "our DFT code", "known_error": "In our tests on over 100 crystals, our DFT code's and VASP's mean charges of an element differed by 0.01 e in the median, and by about 0.3 e at most, in perchlorates, where our DFT code's match a calculation with all the electrons."}, "notes": ["A Bader charge is not an oxidation state: in a salt it's usually smaller, and in an alloy it also counts how the atoms share the space.", "Our own script averages the atoms' charges, and gives any maximum of the density on a bond between two like atoms of a non-metal or metalloid to those atoms.", "The values leave out spin–orbit coupling.", "The remaining notes are on the crystal's structure and ground state.", "In an intermetallic compound, boride, carbide or silicide of a transition metal, the gap in r²SCAN can be too wide as well as too narrow."], "caution": "The crystal's structure or ground state is in some doubt; see the notes after the results.", "values": {"mean_charges_e": {"Nb": 1.3, "Rh": -1.41, "Sn": 0.11}, "mean_basin_volumes_Å3": {"Nb": 15.7, "Rh": 21.5, "Sn": 21.4}}, "structure": {"cell": {"a": 6.165}, "sites": [["Nb", "4a", 0, 0, 0], ["Rh", "4c", 0.25, 0.25, 0.25], ["Sn", "4b", 0.5, 0.5, 0.5]], "relaxed_in": "r²SCAN", "starting_structure": "a calculated one from the Open Quantum Materials Database"}, "ground_state": {"method": "r²SCAN", "program": "our DFT code", "energy_above_hull_meV_per_atom": 0, "magnetic_order": "none"}, "notes_on_the_results": {"notes": ["The remaining notes are on the crystal's structure and ground state.", "Learned potentials relaxed some other structures of this formula and put them higher, and DFT didn't calculate them, so one may still be lower."]}, "run_times": {"this_property": ["Our DFT code, r²SCAN single point with Bader charges (3 atoms, 9×9×9 k-mesh): 7 s on 4 vCPUs (AMD EPYC)."]}}